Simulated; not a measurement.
{"film": "amorphous In–Sn–Zn oxide (In:Sn:Zn = 1:1:1)", "defect": "one added H", "series": "Added H atoms in amorphous In–Sn–Zn oxide (In:Sn:Zn = 1:1:1), from site to site", "method": "Plane-wave PAW DFT in our DFT code, at the one k-point (¼, ¼, ¼) and at the film's own fixed lattice. r²SCAN found the structures, with the middle of a smooth cutoff at 330 eV in the searches and then at 540 eV. HSE06, DD-PBE0 and HISS are single points at those structures, at 510 eV. DD-PBE0 has 1/ε∞ = 0.256 of exact exchange, by the film's calculated ε∞, and HISS is a double range-separated hybrid. An even number of electrons was relaxed without spin, and then tested for a lower magnetic state in r²SCAN, but in the hybrids only at saddles with a narrow gap. \"HSE06, relaxed\" is no single point, but has each structure converged again in HSE06. At each charge DFT relaxed starting structures about the site, and for a full shell that stayed there a learned potential proposed more. The lowest form at the site was taken, which needn't be the lowest in the cell. Where hops were searched, it then settled, step by step, into any lower minimum that it reaches with its electrons kept, either over less than 0.2 eV or, if that minimum is no hop away, by a way no higher than its lowest hop. Values are for the settled form unless they say otherwise. H was searched throughout one sphere, of radius 3.5 Å about an O, so its forms lie at different places. At +1 it's a hydroxyl. At −1 it was searched as H⁻ on metal, and separately as a hydroxyl beside two electrons that metals trap within 4.2 Å of the H, and a level takes the lower of those in each method unless it says otherwise. That second search mostly began by drawing two metals together as the O between them made way, or by making room for a lone pair on any Sn, Sb or Ge. It had no learned potential, hops or settling, so how fast its form arises is unknown, and charge 0 wasn't started from it. A hop moves an O or H by over 1.5 Å to another site, or changes what an H is bonded to. It keeps any trapped electrons at every minimum and saddle on its way, and in r²SCAN has a barrier back of at least 0.15 eV. Its barrier is r²SCAN's highest saddle over the start, with no zero-point energy or correction for images. Where it has several, those within 0.1 eV of that one were tested too, and some lower ones, as where its prefactor is large. Its rate adds the waiting time over any of them that lengthens the wait by a quarter or more in some method. An untested one may still be the slowest. A rate is along that one way, and counts no time in any minimum but the start. A hop's end may fall further. A single hop may be undone, so these aren't the activation energies of diffusion. Climbing-image nudged elastic bands (NEBs) ran towards the likeliest neighbouring minima. A saddle was sought at each hump, and any that converged was relaxed down both sides, until saddles, or NEBs with no hump, joined the two ends, or a few rounds had run. The lowest hops found are given, with each sort of end in turn. Rates are from harmonic transition-state theory with quantum modes and no thermal expansion, times Skodje and Truhlar's tunnelling factor for a parabolic barrier. A prefactor is one saddle's rate divided by exp(−barrier/kT), so it includes the zero-point energy, which the barrier leaves out. Every method's rate has r²SCAN's prefactor, in which any other mode within 15 cm⁻¹ of zero counts as 15. The modes are the whole cell's, at the lower cutoff. Structures and charges are r²SCAN's. A metal counts as bonded to O and to H within 2.65 and 2.45 Å for In, 2.6 and 2.35 Å for Sn and 2.5 and 2.25 Å for Zn. A bond to O is broken or made if it passes that by 0.15 Å on both sides. Coordinates are in Å from the O, the vacant site, the H or the middle of two H.", "film's_making": "The film is modelled by 6 cubic and periodic cells of 150 atoms, with no surface and no hydrogen of their own. They're fully oxidised (In at +3, Sn at +4, Zn at +2), so no cation dopes them, and they have no carriers. A learned potential cooled each from a melt, at 30 K/ps from 1,900 to 700 K, at no pressure. Its cations began mixed at random, and cells so small can't show whether they would separate. 1 more of this film's cells was dropped for beginning to crystallise. r²SCAN relaxed the cells to zero pressure, though a cube keeps a shear stress, mostly of 1 to 2 GPa, and aged them: it put a vacancy (neutral, and +2) or a proton at each O, or a hydride beside each metal atom, relaxed, undid that and relaxed again, and kept forms that were over 0.04 eV lower with no O–O or metal–metal bond. A wider search can still find lower ones. A sputtered or ALD film isn't made so, and its structure may differ.", "known_errors": "A random sample of defects was repeated, across some tens of amorphous oxides of In or Sn with various other cations. At the same structures, 55 r²SCAN barriers differed in VASP by 0.04 eV (root mean square; 5% of their mean). Against the RPA at the same structures, 227 barriers differed by 14% of their mean in r²SCAN, 8% in HSE06, 7% in DD-PBE0 and 18% in HISS (root mean squares). On average r²SCAN's were 7% lower, and HISS's 7% higher. The following tests are of the same methods in amorphous In–Ga–Zn oxides, and not in this film. At 34 sites r²SCAN's search was repeated with twice the effort and another seed. Of their 50 lowest barriers, 37 stayed within 0.05 eV. The rest moved by a median of 24%, and three several-fold, mostly as the defect began in another form. At the full cutoff and with opposite finite differences, 12 hops' r²SCAN prefactors moved by 0.08 of a decade (root mean square; 20%), but the harmonic approximation itself wasn't tested. Converged again in cells eight times as large, in r²SCAN at the lower cutoff, 61 barriers moved by 0.10 eV (root mean square; 12% of their mean), and most where the defect rearranges the film widely. Nine more had saddles whose filled level lay over r²SCAN's conduction edge or within 0.3 eV of it, and at least four of those ionised. Even with their electrons kept at the defect, the nine fell by 25% on average (17% in HSE06 at those structures), and two by over 75%. ", "lab_check": "Nothing that this method gives for defects in this film has been checked against measurements. Against six measured amorphous oxides with Sn or Mg, HSE06's gaps were on average 31% too narrow, and HISS's and DD-PBE0's 12 and 15% off (root mean squares). What follows is of the same method in oxides of In, Ga and Zn alone. We found no measurement of single hops in a film, or of H⁻'s, so only H⁺'s long-range diffusion was tested. For H⁺ in crystalline In₂O₃, HSE06's diffusivity at 450 °C was 6 times the measured one, within our bar of 30 times, but its activation energy was 44% (0.21 eV) too high, which misses our bar of 25%. In amorphous InGaZnO₄, HSE06's diffusivity (a geometric mean of eight cells) was off from four measured ones by a factor of 12 (from the logarithms' root mean square), within the bar of 30, being about 12 times too low at 100 °C and 19 times too high at 400. Its activation energy was 54% (0.44 eV) over the slope through those four, which misses the bar of 25%, and the other methods' were 46 to 68% over. The search was widened after the first comparison, in which HSE06 had a factor of 14 and 61%. The four are from one study, by way of a later paper's figure, of films rich in H whose ratio we took to be 1:1:1, and don't lie on one line: deuterium's slope up to 200 °C is 0.89 eV, and H's from 300 °C is 1.29. In crystalline ZnO, where we set no bar as measured slopes disagree, HSE06's diffusivity at 300 °C was about 85 times two measured ones, which traps may lower. Models of films' anneals and transistors' drift that were built on like calculations have missed their tests against measurements.", "cell": {"atoms": "In20 Sn20 Zn20 O90", "side_Å": 12.36, "film's_density_g/cm³": 6.49}, "site": "cell 3, site 128, an O that was chosen at random, apart from its cell's others", "charges": [{"charge": "+1", "start": {"hydrogen_is": "a hydroxyl", "hydrogen": [{"nearest_O_Å": 0.967, "next_O_Å": 2.46, "between_those_O_Å": 2.82, "nearest_O's_metals": "Zn at 2.16 Å (5 O), Sn at 2.18 Å (6 O), In at 2.47 Å (6 O)", "Bader_charge_e": 0.56}]}, "search": "16 relaxations at neighbouring places, 45 NEBs and 53 saddles", "hops": [{"hop": "the proton moves to another O", "saddles_on_the_way": 3, "at_the_highest": "a rearrangement on the way", "H_moves_Å": [1.02], "film's_change": {"furthest_move": "Zn by 1.08 Å", "move_over_0.5_Å": "4 Zn and 2 O", "bonds_broken": "1 In–O and 5 Zn–O", "bonds_made": "1 Sn–O and 5 Zn–O"}, "saddle": {"its_unstable_mode_moves_most": "O", "hydrogen": [{"nearest_O_Å": 0.99, "next_O_Å": 1.86, "between_those_O_Å": 2.84, "nearest_O's_metals": "Sn at 2.16 Å (6 O), Zn at 2.18 Å (5 O), In at 2.35 Å (5 O)", "Bader_charge_e": 0.62}], "moving_O's_metals": "Zn at 1.94 Å (4 O), In at 2.03 Å (5 O), Zn at 2.08 Å (5 O)", "atoms_within_3.5_Å_of_the_moving_O_xyz": "O 0.00 0.00 0.00; Zn 0.74 -1.29 1.25; In 1.21 0.90 -1.36; Zn -2.03 -0.22 -0.38; Zn -0.52 -2.44 -1.19; O -1.46 -1.16 -2.13; O -0.34 -2.82 0.73; Zn -0.45 2.17 1.93; O -0.50 2.95 0.11; O -2.52 -1.10 1.21; O -0.16 -0.91 3.03; O 1.35 1.53 2.46; O -0.27 1.75 -2.67; O 3.27 0.52 -0.32; O -2.99 1.48 0.77", "imaginary_wavenumber_cm⁻¹": 58}, "end": {"hydrogen_is": "a hydroxyl", "hydrogen": [{"nearest_O_Å": 1.004, "next_O_Å": 1.7, "between_those_O_Å": 2.69, "nearest_O's_metals": "Zn at 2.06 Å (4 O), Sn at 2.08 Å (6 O), Zn at 2.18 Å (5 O)", "Bader_charge_e": 0.63}]}, "end_over_the_start_eV": {"r²SCAN": 0.05, "HSE06": 0.02, "DD-PBE0": 0.03, "HISS": 0.06, "HSE06, relaxed": 0.02}, "barrier_eV": {"r²SCAN": 0.45, "HSE06": 0.46, "DD-PBE0": 0.47, "HISS": 0.5, "HSE06, relaxed": 0.47}, "barrier's_range_across_methods": {"eV": 0.05, "percent_of_their_mean": 10}, "zero-point_change_eV": -0.01, "rates": {"100 °C": {"prefactor_THz": 18.0, "log10_of_the_rate_per_second": {"r²SCAN": 7.1, "HSE06": 7.0, "DD-PBE0": 6.9, "HISS": 6.5, "HSE06, relaxed": 7.0}, "range_in_decades": 0.7, "H's_rate_over_D's": 1.0}, "250 °C": {"prefactor_THz": 17.0, "log10_of_the_rate_per_second": {"r²SCAN": 8.9, "HSE06": 8.8, "DD-PBE0": 8.7, "HISS": 8.4, "HSE06, relaxed": 8.7}, "range_in_decades": 0.5, "H's_rate_over_D's": 1.1}, "400 °C": {"prefactor_THz": 16.0, "log10_of_the_rate_per_second": {"r²SCAN": 9.8, "HSE06": 9.7, "DD-PBE0": 9.7, "HISS": 9.4, "HSE06, relaxed": 9.7}, "range_in_decades": 0.4, "H's_rate_over_D's": 1.1}}}, {"hop": "the proton moves to another O", "saddles_on_the_way": 3, "H_moves_Å": [3.03], "film's_change": {"furthest_move": "Zn by 1.61 Å", "move_over_0.5_Å": "3 Zn and 2 O", "bonds_broken": "1 Sn–O and 4 Zn–O", "bonds_made": "5 Zn–O"}, "saddle": {"its_unstable_mode_moves_most": "H", "hydrogen": [{"nearest_O_Å": 1.115, "next_O_Å": 1.32, "between_those_O_Å": 2.36, "nearest_O's_metals": "In at 2.13 Å (6 O), In at 2.13 Å (6 O), In at 2.20 Å (6 O)", "Bader_charge_e": 0.62}], "atoms_within_3.5_Å_of_the_moving_H_xyz": "H 0.00 0.00 0.00; O -0.23 -1.04 -0.33; O 0.63 1.15 -0.11; In 1.58 -0.63 -1.51; Sn -1.00 2.32 -0.74; Zn -0.48 -0.68 2.57; O -2.45 0.73 -0.90; Zn 1.77 1.41 1.56; In -1.83 -1.19 -1.72; O -2.02 0.21 1.97; O 0.86 -1.85 2.09; In 0.02 -2.97 0.52; O 0.29 1.18 2.88; O -0.04 -0.99 -3.06; O 3.33 -0.94 -0.36", "imaginary_wavenumber_cm⁻¹": 382}, "end": {"hydrogen_is": "a hydroxyl", "hydrogen": [{"nearest_O_Å": 0.975, "next_O_Å": 2.11, "between_those_O_Å": 3.01, "nearest_O's_metals": "In at 2.10 Å (5 O), In at 2.17 Å (6 O), In at 2.21 Å (5 O)", "Bader_charge_e": 0.62}]}, "end_over_the_start_eV": {"r²SCAN": 0.66, "HSE06": 0.62, "DD-PBE0": 0.62, "HISS": 0.62, "HSE06, relaxed": 0.61}, "barrier_eV": {"r²SCAN": 0.85, "HSE06": 0.84, "DD-PBE0": 0.85, "HISS": 0.89, "HSE06, relaxed": 0.83}, "barrier's_range_across_methods": {"eV": 0.06, "percent_of_their_mean": 7}, "zero-point_change_eV": -0.11, "other_saddles_that_slow_it": [{"over_r²SCAN's_highest_eV": {"r²SCAN": -0.21, "HSE06": -0.23, "DD-PBE0": -0.23, "HISS": -0.26}, "imaginary_wavenumber_cm⁻¹": 32, "zero-point_change_eV": 0.0, "prefactor_THz": {"100 °C": 4.2, "250 °C": 4.2, "400 °C": 4.0}}], "rates": {"100 °C": {"prefactor_THz": 820.0, "log10_of_the_rate_per_second": {"r²SCAN": 3.4, "HSE06": 3.4, "DD-PBE0": 3.3, "HISS": 2.8, "HSE06, relaxed": 3.6}, "range_in_decades": 0.8, "H's_rate_over_D's": 2.5}, "250 °C": {"prefactor_THz": 350.0, "log10_of_the_rate_per_second": {"r²SCAN": 6.1, "HSE06": 6.2, "DD-PBE0": 6.2, "HISS": 5.8, "HSE06, relaxed": 6.3}, "range_in_decades": 0.5, "H's_rate_over_D's": 1.7}, "400 °C": {"prefactor_THz": 220.0, "log10_of_the_rate_per_second": {"r²SCAN": 7.6, "HSE06": 7.7, "DD-PBE0": 7.7, "HISS": 7.4, "HSE06, relaxed": 7.8}, "range_in_decades": 0.3, "H's_rate_over_D's": 1.4}}, "notes": ["Its rates, and H's over D's (in r²SCAN), count the other saddle given too, while the barrier and the prefactor beside them are those of r²SCAN's highest alone. A height over it is from single points at both saddles, as the search left them, with spin tested only at a narrow gap. Relaxed HSE06 takes HSE06's."]}], "notes": ["1 of the lowest hops didn't hold at the full cutoff."]}, {"charge": "−1", "start": {"hydrogen_is": "H on metal", "hydrogen": [{"nearest_O_Å": 2.521, "its_metals": "Zn at 1.57 Å (3 O), In at 2.15 Å (5 O)", "Bader_charge_e": -0.43}]}, "search": "42 relaxations at neighbouring places, 16 NEBs and 26 saddles", "ionising": "It can give electrons to the conduction band, as it becomes a hydroxyl. In r²SCAN the lowest such way found has its top 1.15 eV over the start. That is only an upper bound, and has no rate, since the band lies well over its true edge at this k-point. That way is lower than any hop that was found at this charge, so in r²SCAN it would probably ionise first.", "hops": [{"hop": "H moves among the metals, but ends on the same ones", "saddles_on_the_way": 1, "H_moves_Å": [1.54], "film's_change": {"furthest_move": "O by 2.07 Å", "move_over_0.5_Å": "6 O, 1 Zn and 1 Sn", "bonds_broken": "1 In–O, 3 Sn–O and 3 Zn–O", "bonds_made": "2 In–O, 1 Sn–O and 3 Zn–O"}, "saddle": {"its_unstable_mode_moves_most": "O", "hydrogen": [{"nearest_O_Å": 2.391, "its_metals": "Zn at 1.68 Å (4 O), In at 1.92 Å (5 O)", "Bader_charge_e": -0.43}], "moving_O's_metals": "Sn at 2.03 Å (6 O), In at 2.13 Å (5 O), Sn at 2.31 Å (7 O)", "atoms_within_3.5_Å_of_the_moving_O_xyz": "O 0.00 0.00 0.00; Sn -1.43 0.60 1.32; In 2.06 0.33 -0.44; Sn -0.73 0.81 -2.04; O -1.04 -1.17 -2.16; O -1.87 1.94 -0.08; O 1.26 0.21 -2.42; O 1.62 2.34 0.19; O 2.33 -1.87 -0.18; O -2.96 -0.57 0.41; Sn 0.60 -2.99 0.40; O -0.39 2.02 2.39; O -1.44 -0.95 2.66; O -1.43 -2.93 0.45; In -0.24 3.36 -0.15", "imaginary_wavenumber_cm⁻¹": 129}, "end": {"hydrogen_is": "H on metal", "hydrogen": [{"nearest_O_Å": 2.454, "its_metals": "Zn at 1.68 Å (3 O), In at 1.93 Å (5 O)", "Bader_charge_e": -0.42}]}, "end_over_the_start_eV": {"r²SCAN": 0.98, "HSE06": 0.96, "DD-PBE0": 0.96, "HISS": 1.03, "HSE06, relaxed": 0.9}, "barrier_eV": {"r²SCAN": 1.66, "HSE06": 1.69, "DD-PBE0": 1.7, "HISS": 1.86, "HSE06, relaxed": 1.68}, "barrier's_range_across_methods": {"eV": 0.21, "percent_of_their_mean": 12}, "zero-point_change_eV": -0.04, "rates": {"100 °C": {"prefactor_THz": 210.0, "log10_of_the_rate_per_second": {"r²SCAN": -8.1, "HSE06": -8.5, "DD-PBE0": -8.6, "HISS": -10.9, "HSE06, relaxed": -8.3}, "range_in_decades": 2.8, "H's_rate_over_D's": 1.0}, "250 °C": {"prefactor_THz": 190.0, "log10_of_the_rate_per_second": {"r²SCAN": -1.7, "HSE06": -2.0, "DD-PBE0": -2.1, "HISS": -3.7, "HSE06, relaxed": -1.9}, "range_in_decades": 2.0, "H's_rate_over_D's": 1.0}, "400 °C": {"prefactor_THz": 180.0, "log10_of_the_rate_per_second": {"r²SCAN": 1.8, "HSE06": 1.6, "DD-PBE0": 1.5, "HISS": 0.3, "HSE06, relaxed": 1.7}, "range_in_decades": 1.6, "H's_rate_over_D's": 1.0}}}, {"hop": "H moves among the metals", "saddles_on_the_way": 1, "H_moves_Å": [2.48], "film's_change": {"furthest_move": "O by 1.80 Å", "move_over_0.5_Å": "4 O", "bonds_broken": "1 In–O, 3 Sn–O and 2 Zn–O", "bonds_made": "1 In–O, 1 Sn–O and 3 Zn–O"}, "saddle": {"its_unstable_mode_moves_most": "O", "hydrogen": [{"nearest_O_Å": 2.306, "its_metals": "Zn at 1.66 Å (3 O), In at 1.86 Å (4 O)", "Bader_charge_e": -0.42}], "moving_O's_metals": "Sn at 2.00 Å (6 O), In at 2.07 Å (5 O), Sn at 2.40 Å (7 O)", "atoms_within_3.5_Å_of_the_moving_O_xyz": "O 0.00 0.00 0.00; Sn -1.40 0.65 1.27; In 2.00 0.33 -0.44; Sn -0.71 0.91 -2.10; O -0.94 -1.11 -2.20; O -1.78 1.98 -0.23; O 1.28 0.35 -2.43; O 1.65 2.39 0.12; O -2.86 -0.61 0.38; O 2.28 -1.90 -0.28; Sn 0.64 -2.98 0.34; O -1.37 -0.91 2.63; O -0.33 2.07 2.33; O -1.38 -2.95 0.42; In -0.19 3.44 -0.22", "imaginary_wavenumber_cm⁻¹": 140}, "end": {"hydrogen_is": "H on metal", "hydrogen": [{"nearest_O_Å": 2.259, "its_metals": "Zn at 1.85 Å (3 O), In at 1.89 Å (5 O), Zn at 1.90 Å (4 O)", "Bader_charge_e": -0.45}]}, "end_over_the_start_eV": {"r²SCAN": 1.55, "HSE06": 1.55, "DD-PBE0": 1.56, "HISS": 1.7, "HSE06, relaxed": 1.54}, "barrier_eV": {"r²SCAN": 2.01, "HSE06": 1.98, "DD-PBE0": 1.99, "HISS": 2.13, "HSE06, relaxed": 1.98}, "barrier's_range_across_methods": {"eV": 0.15, "percent_of_their_mean": 7}, "zero-point_change_eV": 0.0, "rates": {"100 °C": {"prefactor_THz": 5.5, "log10_of_the_rate_per_second": {"r²SCAN": -14.3, "HSE06": -14.0, "DD-PBE0": -14.2, "HISS": -16.0, "HSE06, relaxed": -14.0}, "range_in_decades": 2.0, "H's_rate_over_D's": 0.9}, "250 °C": {"prefactor_THz": 5.8, "log10_of_the_rate_per_second": {"r²SCAN": -6.6, "HSE06": -6.3, "DD-PBE0": -6.4, "HISS": -7.8, "HSE06, relaxed": -6.3}, "range_in_decades": 1.4, "H's_rate_over_D's": 1.0}, "400 °C": {"prefactor_THz": 5.9, "log10_of_the_rate_per_second": {"r²SCAN": -2.2, "HSE06": -2.1, "DD-PBE0": -2.1, "HISS": -3.2, "HSE06, relaxed": -2.1}, "range_in_decades": 1.1, "H's_rate_over_D's": 1.0}}}]}], "note_on_the_runs": "A run of rough relaxations has up to four, with the time of all and the steps of the longest.", "run_times": ["rough r²SCAN relaxations of a search, in our DFT code, 16 runs (151 atoms): 185 to 1,685 s each on 4 vCPUs (AMD EPYC, Intel Xeon).", "rough r²SCAN bands, with their saddles and descents, in our DFT code, 61 runs (151 atoms): 376 to 6,095 s each on 4 vCPUs (AMD EPYC, Intel Xeon).", "r²SCAN saddle search and single point, in our DFT code, 5 runs (151 atoms): 244 to 345 s each on 8 vCPUs (AMD EPYC, Intel Xeon).", "single points in HSE06, DD-PBE0, HISS, with the search for lower states, in our DFT code, 9 runs (151 atoms): 518 to 1,284 s each on 16 vCPUs (AMD EPYC, Intel Xeon).", "HSE06 saddle search and single point, in our DFT code, 4 runs (151 atoms): 562 to 1,287 s each on 16 vCPUs (AMD EPYC, Intel Xeon).", "r²SCAN relaxation and single point, in our DFT code, 5 runs (151 atoms): 163 to 321 s each on 8 vCPUs (AMD EPYC, Intel Xeon).", "HSE06 relaxation and single point, in our DFT code, 5 runs (151 atoms): 450 to 913 s each on 16 vCPUs (AMD EPYC, Intel Xeon).", "the whole cell's rough r²SCAN force constants, by finite differences, in our DFT code, 8 runs (151 atoms): 145 to 174 s each on one H100.", "single points in r²SCAN, HSE06, DD-PBE0, HISS, with the search for lower states, in our DFT code, 2 runs (151 atoms): 38 s each on one H100."]}